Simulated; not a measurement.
{"formula": "Cs2OsO2Cl4", "space_group": "I4/mmm", "property": "spin–orbit splittings at the band edges", "method": {"name": "r²SCAN with spin–orbit coupling", "program": "dft", "known_error": "In our tests on 11 semiconductors with no atom heavier than tellurium, r²SCAN's split-off energies were typically 5% under the measured ones (in Carrier and Wei, arXiv:cond-mat/0403409), while its gaps are usually too narrow, and its spin splittings have had only one test against measurement (Sakano et al., arXiv:1205.3005)."}, "notes": ["The bands, and so the gap, were made self-consistent with spin–orbit coupling, with no atom moved.", "The crystal has an inversion, which with time reversal keeps every level twofold, so no band's spins are split.", "Coordinates of k are in the reciprocal axes of the conventional cell.", "The remaining notes are on the crystal's structure and ground state.", "The gap in r²SCAN+rVV10 is typically 20 to 30% too narrow, by our tests."], "structure": {"cell": {"a": 7.041, "c": 9.951}, "sites": [["Cs", "4d", 0, 0.5, 0.25], ["Os", "2a", 0, 0, 0], ["O", "4e", 0, 0, 0.1745], ["Cl", "8h", 0.241, 0.241, 0]], "relaxed_in": "r²SCAN+rVV10", "starting_structure": "a calculated one, made by putting other elements into a structure from the Materials Project or the Crystallography Open Database and relaxing it with the learned potential PET-OMat"}, "values": {"r²SCAN_gap_without_the_coupling_eV": 1.84, "r²SCAN_gap_with_the_coupling_eV": 1.77, "valence_top_at": "zone-boundary point k = (0.5, 0.5, 0)", "conduction_bottom_at": "zone-boundary point k = (0.5, 0.5, 0)", "valence_spin_splitting_meV": 0, "valence_spin_splitting_coefficient_α_eV_Å": 0, "conduction_spin_splitting_meV": 0, "conduction_spin_splitting_coefficient_α_eV_Å": 0}, "ground_state": {"method": "r²SCAN+rVV10", "program": "dft", "energy_above_hull_meV_per_atom": 3, "magnetic_order": "none"}, "notes_on_the_results": {"notes": ["Without the coupling, neither edge is a threefold level that lies clear of the other bands, so no split-off energy is given."]}, "run_times": {"this_property": ["r²SCAN single point, 2 runs (9 atoms): 7 s (75 k-points) and 10 s (192 k-points) on 4 vCPUs (AMD EPYC).", "r²SCAN single point with band energies, 2 runs (9 atoms, 75 k-points): 7 s (bands at 4 k-points) and 10 s (bands at 34 k-points) on 4 vCPUs (AMD EPYC).", "r²SCAN+SOC single point with band energies (9 atoms, 75 k-points, with a search for the band edges over many further k-points): 12 s on 16 vCPUs (AMD EPYC).", "Together these used 5.5 vCPU-minutes."]}}